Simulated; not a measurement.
{"formula": "C22H20N4O6", "space_group": "P-1", "property": "electric field gradients and quadrupole couplings", "method": {"name": "r²SCAN+rVV10", "program": "dft", "known_error": "In our tests on 74 crystals, 83 quadrupole couplings of various elements lay typically 10% from the measured ones, and within 25% four times in five, though small ones can be far off."}, "notes": ["The gradients are for atoms at rest. Vzz is the tensor's principal value of largest size. A coupling is the size of eQVzz/h, for the isotope's tabulated quadrupole moment Q (Stone, IAEA, INDC(NDS)-0833, 2021). A site's number counts its element's sites in the structure's order.", "Our tests had no ²H, and no ¹⁴N in a molecule. Where water or a CH₃, NH₃ or NH₄ group turns, a measured coupling is an average, and can be far smaller.", "The remaining notes are on the crystal's structure and ground state.", "In a crystal of molecules, the gap in r²SCAN+rVV10 was typically 35 to 45% narrower than by G₀W₀ in our tests."], "caution": "Some of these results are doubtful; see the notes after them.", "values": {"sites": {"C1": {"Vzz_1e21_V_per_m2": -1.59, "asymmetry": 0.3}, "C2": {"Vzz_1e21_V_per_m2": -2.29, "asymmetry": 0.08}, "C3": {"Vzz_1e21_V_per_m2": 0.62, "asymmetry": 0.95}, "C4": {"Vzz_1e21_V_per_m2": 3.79, "asymmetry": 0.71}, "C5": {"Vzz_1e21_V_per_m2": 2.56, "asymmetry": 0.84}, "C6": {"Vzz_1e21_V_per_m2": 3.4, "asymmetry": 0.71}, "C7": {"Vzz_1e21_V_per_m2": 3.13, "asymmetry": 0.33}, "C8": {"Vzz_1e21_V_per_m2": 2.77, "asymmetry": 0.26}, "C9": {"Vzz_1e21_V_per_m2": 3.03, "asymmetry": 0.32}, "C10": {"Vzz_1e21_V_per_m2": 3.24, "asymmetry": 0.72}, "C11": {"Vzz_1e21_V_per_m2": 3.19, "asymmetry": 0.31}, "H1": {"Vzz_1e21_V_per_m2": 2.75, "asymmetry": 0.04, "isotope": "2H", "quadrupole_coupling_size_MHz": 0.19, "highest_NQR_line_MHz": 0.144}, "H2": {"Vzz_1e21_V_per_m2": 2.72, "asymmetry": 0.04, "isotope": "2H", "quadrupole_coupling_size_MHz": 0.188, "highest_NQR_line_MHz": 0.143}, "H3": {"Vzz_1e21_V_per_m2": 1.59, "asymmetry": 0.22, "isotope": "2H", "quadrupole_coupling_size_MHz": 0.11, "highest_NQR_line_MHz": 0.088}, "H4": {"Vzz_1e21_V_per_m2": 3.21, "asymmetry": 0.16, "isotope": "2H", "quadrupole_coupling_size_MHz": 0.222, "highest_NQR_line_MHz": 0.176}, "H5": {"Vzz_1e21_V_per_m2": 2.76, "asymmetry": 0.05, "isotope": "2H", "quadrupole_coupling_size_MHz": 0.19, "highest_NQR_line_MHz": 0.145}, "H6": {"Vzz_1e21_V_per_m2": 2.76, "asymmetry": 0.05, "isotope": "2H", "quadrupole_coupling_size_MHz": 0.191, "highest_NQR_line_MHz": 0.145}, "H7": {"Vzz_1e21_V_per_m2": 2.69, "asymmetry": 0.04, "isotope": "2H", "quadrupole_coupling_size_MHz": 0.186, "highest_NQR_line_MHz": 0.142}, "H8": {"Vzz_1e21_V_per_m2": 2.73, "asymmetry": 0.04, "isotope": "2H", "quadrupole_coupling_size_MHz": 0.189, "highest_NQR_line_MHz": 0.144}, "H9": {"Vzz_1e21_V_per_m2": 2.68, "asymmetry": 0.08, "isotope": "2H", "quadrupole_coupling_size_MHz": 0.185, "highest_NQR_line_MHz": 0.143}, "H10": {"Vzz_1e21_V_per_m2": 2.8, "asymmetry": 0.07, "isotope": "2H", "quadrupole_coupling_size_MHz": 0.194, "highest_NQR_line_MHz": 0.149}, "O1": {"Vzz_1e21_V_per_m2": 11.9, "asymmetry": 0.15, "isotope": "17O", "quadrupole_coupling_size_MHz": 7.38, "highest_NQR_line_MHz": 2.21}, "O2": {"Vzz_1e21_V_per_m2": -14.1, "asymmetry": 0.38, "isotope": "17O", "quadrupole_coupling_size_MHz": 8.7, "highest_NQR_line_MHz": 2.54}, "O3": {"Vzz_1e21_V_per_m2": -14.7, "asymmetry": 0.07, "isotope": "17O", "quadrupole_coupling_size_MHz": 9.12, "highest_NQR_line_MHz": 2.73}, "N1": {"Vzz_1e21_V_per_m2": -8.19, "asymmetry": 0.27, "Vzz_axis": "at 59° to its shortest bond (to C)", "isotope": "14N", "quadrupole_coupling_size_MHz": 4.05, "highest_NQR_line_MHz": 3.31}, "N2": {"Vzz_1e21_V_per_m2": -6.37, "asymmetry": 0.4, "Vzz_axis": "at 89° to the line to its nearest atom, an H", "isotope": "14N", "quadrupole_coupling_size_MHz": 3.15, "highest_NQR_line_MHz": 2.67}}}, "structure": {"cell": {"a": 5.176, "b": 7.214, "c": 13.807, "alpha": 91.84, "beta": 81.13, "gamma": 74.37}, "sites": [["C", "2i", 0.0203, 0.4775, 0.0457], ["C", "2i", 0.0575, 0.4359, 0.1283], ["C", "2i", 0.0664, 0.8777, 0.2559], ["C", "2i", 0.0759, 0.8084, 0.3574], ["C", "2i", 0.0899, 0.3855, 0.2245], ["C", "2i", 0.0974, 0.6212, 0.6059], ["C", "2i", 0.1318, 0.5584, 0.6979], ["C", "2i", 0.3401, 0.2745, 0.2453], ["C", "2i", 0.3394, 0.8099, 0.1884], ["C", "2i", 0.3532, 0.2181, 0.3397], ["C", "2i", 0.469, 0.0444, 0.952], ["H", "2i", -0.0072, 0.0354, 0.2623], ["H", "2i", 0.0874, 0.172, 0.7751], ["H", "2i", 0.1475, 0.1796, 0.515], ["H", "2i", 0.1556, 0.9153, 0.0648], ["H", "2i", 0.2639, 0.5839, 0.5441], ["H", "2i", 0.3288, 0.4686, 0.7078], ["H", "2i", 0.4019, 0.6523, 0.1761], ["H", "2i", 0.4963, 0.8508, 0.2214], ["H", "2i", 0.4605, 0.8729, 0.6413], ["H", "2i", 0.5184, 0.2291, 0.1884], ["O", "2i", 0.1567, 0.1201, 0.5825], ["O", "2i", 0.2517, 0.0534, 0.9235], ["O", "2i", 0.2765, 0.6969, 0.3801], ["N", "2i", 0.1385, 0.2667, 0.4124], ["N", "2i", 0.3274, 0.8956, 0.0952]], "relaxed_in": "r²SCAN+rVV10", "starting_structure": "a measured one from the Crystallography Open Database"}, "ground_state": {"method": "r²SCAN+rVV10", "program": "dft", "energy_above_hull_meV_per_atom": 252, "magnetic_order": "none"}, "notes_on_the_results": {"notes": ["By Löwdin's projections, N1's p orbital along the axis of Vzz holds 1.54 electrons, and the two across it 1.17 each on average; N2's p orbital along the axis of Vzz holds 1.57 electrons, and the two across it 1.24 each on average. These counts move charge from anions to cations, so they compare only between sites with like neighbours, and to about 0.03 electron. In our tests such counts followed large changes of a gradient, but not always those of about 10%.", "Where the asymmetry is near 1, Vzz's sign and axis say little.", "The remaining notes are on the crystal's structure and ground state.", "Its volume ends 9% smaller and its cell's b ends 7% shorter than in the measured structure from which it began. The calculation leaves out thermal and zero-point expansion."]}, "run_times": {"this_property": ["r²SCAN+rVV10 single point with electric field gradients (52 atoms, 84 k-points): 34 s on 16 vCPUs (Intel Xeon).", "r²SCAN+rVV10 single point (52 atoms, 84 k-points): 57 s on 16 vCPUs (Intel Xeon).", "Together these used 24 vCPU-minutes."]}}